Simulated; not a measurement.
{"formula": "La2Hf2O7", "space_group": "P2_1", "property": "band gap under pressure", "method": {"name": "r²SCAN, from cells of slightly less and more volume with the shape and atoms relaxed, at 0 K", "program": "dft", "known_error": "In our tests of r²SCAN on nine mostly stiff crystals without moments, the gap's dE/d ln V was on average 1.0 eV from the measured one and its dE/dP 7 meV per GPa, though a soft crystal's error per GPa can be many times that."}, "notes": ["The slopes leave out spin–orbit coupling, which can change them.", "The remaining notes are on the crystal's structure and ground state.", "The gap in r²SCAN is typically 20 to 30% too narrow, by our tests."], "caution": "Some of these results are doubtful; see the notes after them.", "values": {"gap_slope_with_pressure_meV_per_GPa": null, "gap_slope_with_log_volume_eV": null, "least_direct_gap_slope_with_log_volume_eV": null, "hydrostatic_bulk_modulus_GPa": 131}, "structure": {"cell": {"a": 8.038, "b": 5.726, "c": 13.765, "beta": 98.4}, "sites": [["La", "2a", 0.1425, 0, 0.069], ["La", "2a", 0.2278, 0.4459, 0.4052], ["La", "2a", 0.2815, 0.9353, 0.6204], ["La", "2a", 0.3566, 0.441, 0.9014], ["Hf", "2a", 0.0294, 0.4462, 0.6141], ["Hf", "2a", 0.0769, 0.9481, 0.8173], ["Hf", "2a", 0.4163, 0.4544, 0.1792], ["Hf", "2a", 0.4729, 0.9464, 0.3836], ["O", "2a", 0.0165, 0.1322, 0.6816], ["O", "2a", 0.0485, 0.7262, 0.5167], ["O", "2a", 0.0852, 0.2183, 0.9137], ["O", "2a", 0.1184, 0.6634, 0.7219], ["O", "2a", 0.1283, 0.7259, 0.9295], ["O", "2a", 0.1753, 0.3622, 0.1986], ["O", "2a", 0.2245, 0.0196, 0.3953], ["O", "2a", 0.2712, 0.3574, 0.5849], ["O", "2a", 0.3255, 0.0446, 0.802], ["O", "2a", 0.3774, 0.7514, 0.1067], ["O", "2a", 0.4078, 0.2444, 0.0595], ["O", "2a", 0.4293, 0.6257, 0.3206], ["O", "2a", 0.461, 0.7261, 0.5182], ["O", "2a", 0.4924, 0.6596, 0.7255]], "relaxed_in": "r²SCAN", "starting_structure": "a calculated one from the Materials Project"}, "ground_state": {"method": "r²SCAN", "program": "dft", "energy_above_hull_meV_per_atom": 40, "band_gap_eV": 4.83, "band_gap_with_spin_orbit_eV": 4.8, "magnetic_order": "none"}, "notes_on_the_results": {"notes": ["With 2% less and more volume (steps of 0.02 in ln V), and the shape and atoms relaxed, the pressure changes by +2.79 and −2.43 GPa, which is a bulk modulus of 131 GPa. Each 1% of volume changes a by 0.20%, b by 0.25% and c by 0.54%, and the angles too.", "The r²SCAN gap changes by −52 meV when squeezed and by +28 meV when stretched. Those make no single slope. The squeezed side alone gives a dE/d ln V of 2.60 eV and the stretched side 1.42, and neither counts as a result.", "The least direct gap changes by −66 meV when squeezed and by +27 meV when stretched. Those make no single slope. The squeezed side alone gives a dE/d ln V of 3.28 eV and the stretched side 1.37, and neither counts as a result.", "Its elastic constants didn't settle whether the structure is mechanically stable, and these results are for it with its symmetry kept.", "The remaining notes are on the crystal's structure and ground state.", "The crystal lies 40 meV per atom above another structure of this formula, one from the Materials Project in space group Fd-3m."]}, "run_times": {"this_property": ["r²SCAN relaxation in a fixed cell, 7 runs (44 atoms, 72 k-points): from 94 s (4 steps) to 3.1 min (7 steps) on 16 vCPUs (AMD EPYC), summing to 19 min.", "r²SCAN single point with band energies, 3 runs (44 atoms, 18 k-points): from 33 s (bands at 33 k-points) to 49 s (bands at 34 k-points) on 16 vCPUs (AMD EPYC), summing to 2.2 min.", "Together these used 5.6 vCPU-hours."]}}